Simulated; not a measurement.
{"formula": "Ti3Ni4Ge2Si2", "space_group": "Immm", "property": "orbital make-up of the electronic states", "method": {"name": "r²SCAN, with Löwdin's projections of the states", "program": "our DFT code", "known_error": "In our tests on 61 crystals, our DFT code and VASP agreed within 0.05 eV on a centre and 1 point on a share nine times in ten, but another choice of orbitals often changes a share by 10 to 60% of itself, and typically moves a centre by 0.1 eV, or by 0.3 for an early metal's d and 0.7 for a metal's p."}, "notes": ["Our DFT code projects the states on free atoms' orbitals, made orthogonal by Löwdin's method, and our own script averages over energy, so counts and shares are approximate.", "A shell's centre is the mean energy of the middle 80% of its filled states, over all its element's atoms, and its marks are the means around their 10% and 90% points. Its count includes its share of the bonds, so a formally empty shell has one too.", "Energies are from the Fermi level, and states are counted down to −12 eV, or −17 for Ti 3d, Ge 4s, Ge 4p and Si 3p. A shell may have gaps between its marks, so its centre is a mean and needn't be a level. Weight in a distant band can pull a mark far out, and the centre too.", "Densities of states are of both spins, and are converged to about 5%, except beside narrow peaks and in dips. Those at the Fermi level are averaged over about 0.1 eV, so beside a steep edge they take in its tail.", "The rest of the states lies in shells that aren't named, such as most elements' outer s, or in no orbital, as between the atoms. Most metals' empty p shells aren't projected on, so their neighbours' counts and shares take in part of that weight."], "structure": {"cell": {"a": 3.73, "b": 6.333, "c": 12.28}, "sites": [["Ti", "2a", 0, 0, 0], ["Ti", "4j", 0.5, 0, 0.3735], ["Ni", "8l", 0, 0.3004, 0.3185], ["Ge", "4h", 0, 0.2003, 0.5], ["Si", "4i", 0, 0, 0.2137]], "relaxed_in": "r²SCAN", "starting_structure": "a calculated one from the Open Quantum Materials Database"}, "values": {"filled_shells": {"Ti 3d": {"electrons_per_atom": 3.0, "centre_eV": -2.28, "lower_mark_eV": -6.0, "upper_mark_eV": -0.5}, "Ni 3d": {"electrons_per_atom": 8.9, "centre_eV": -2.71, "lower_mark_eV": -4.5, "upper_mark_eV": -1.3}, "Ge 4s": {"electrons_per_atom": 1.4, "centre_eV": -9.61, "lower_mark_eV": -11.6, "upper_mark_eV": -5.6}, "Ge 4p": {"electrons_per_atom": 3.2, "centre_eV": -3.8, "lower_mark_eV": -7.0, "upper_mark_eV": -1.4}, "Si 3p": {"electrons_per_atom": 3.2, "centre_eV": -4.34, "lower_mark_eV": -6.6, "upper_mark_eV": -1.3}}, "states_at_the_fermi_level_per_eV_per_atom": 0.15, "mean_states_per_eV_per_atom_in_ranges_from_the_fermi_level": {"−1.5 to 0 eV": 0.58, "−0.3 to 0 eV": 0.3, "0 to 0.3 eV": 0.64, "0 to 1.5 eV": 0.7}, "shares_at_the_fermi_level_percent": {"Ti 3d": 52, "Ni 3d": 33, "Si 3p": 8, "Ge 4p": 3, "the rest": 4}, "states_at_the_fermi_level_per_eV_per_atom_of_its_element": {"Ti 3d": 0.28, "Ni 3d": 0.13, "Ge 4s": 0.002, "Ge 4p": 0.025, "Si 3p": 0.063}}, "ground_state": {"method": "r²SCAN", "program": "our DFT code", "energy_above_hull_meV_per_atom": 12, "magnetic_order": "none"}, "notes_on_the_results": {"notes": ["Within 1.5 eV of the Fermi level the density of states, per eV and atom and averaged over about 0.1 eV, is highest (1.15) at the lower end of that range. Within 1.5 eV of the Fermi level it is lowest (0.11) at −0.05 eV."]}, "run_times": {"this_property": ["Our DFT code, r²SCAN single point with density of states (11 atoms, 10×10×10 k-mesh, 18×18×18 k-mesh for the density of states): 73 s on 16 vCPUs (AMD EPYC)."]}}